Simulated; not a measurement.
{"material": "amorphous Si₇₀Y₃₀ oxide", "family": "silicate glasses and oxynitrides", "design": {"base": "Si", "second": "Y", "second_percent": 30, "third": null, "third_percent": 0, "fourth": null, "fourth_percent": 0, "nitrogen": 0}, "nominal_atomic_percent": {"O": 64.91, "Si": 24.56, "Y": 10.53}, "method": "One cell of this glass, which learned potentials quenched from the melt and DFT then relaxed. One cell's values scatter about the glass's. Springs kept the hot anions from pairing. So fast a quench leaves more disorder than a real glass has, and the composition may really crystallise or unmix. VASP then calculated the cells in r²SCAN+rVV10 at one k-point, without spin. A cell counts as relaxed if no force is over 0.15 eV/Å. A learned potential proposes how the ions follow a strain or a field, and directions in which it slides are pinned. That can leave one cell's modulus a fifth too high. The moduli are Voigt's averages, an upper bound. Neighbours are counted within 1.32 times the cation's usual distance to its three nearest anions, and their means are over the cations. The mean bond length averages each kind of bond's median. The formation energy is from the elements' crystals and molecules, whose runs had their own cutoff and k-meshes, with no correction. The electrons' responses are plain r²SCAN's. The spectrum is of independent electrons on a finer mesh, with the empty bands raised by HSE06's shift. Tauc's line is fitted where α is 30,000 to 200,000 per cm, and no gap is given where it ends well below the cells' lowest transitions. The index is at 633 nm, from ε∞ in a finite field, with that spectrum's dispersion.", "check_against_measurements": {"summary": "Against measurements on dense films and bulk glasses of oxides and oxynitrides, this method's mean error, and its root-mean-square error in a change, were: density 1% low and 5% (45 cases); Young's modulus 18% low and 21% (29 cases); index 1% high and 3% (34 cases); dielectric constant κ 3% low and 37% (76 cases); Tauc gap 13% low and 23% (31 cases, and 1 with no value). Over amorphous materials of all sorts, they were 1% high and 2% for 50 bond lengths, and 1% high and 13% for 53 coordination numbers. No formation energy or thermal conductivity was compared.", "properties": {"density": {"bar": "met", "least_change_taken_as_resolved": "12%"}, "Young's modulus": {"bar": "missed, with an error in a change of 21% (23% among films), against a bar of 11% and 64% for predicting no change", "least_change_taken_as_resolved": "26%"}, "refractive index": {"bar": "missed, with an error in a change of 4.1% among films, against a bar of 3.5% and 19% for predicting no change", "least_change_taken_as_resolved": "7%"}, "dielectric constant κ": {"bar": "missed, with an error in a change of 37% (45% among films), against a bar of 15% and 90% for predicting no change", "least_change_taken_as_resolved": "57%"}, "Tauc gap": {"bar": "missed, with an error in a change of 23%, against a bar of 9% and 39% for predicting no change", "least_change_taken_as_resolved": "26%"}, "mean bond length": {"bar": "missed, with an error in a change of 2.7% among films, against a bar of 2% and 22% for predicting no change", "least_change_taken_as_resolved": "4%"}, "mean coordination number": {"bar": "missed, with an error in a change of 13% (15% among films), against a bar of 10% and 69% for predicting no change", "least_change_taken_as_resolved": "17%"}}}, "atoms_in_the_cell": {"O": 63, "Si": 24, "Y": 10}, "density_g_per_cm3": 3.26, "youngs_modulus_gpa": 89.493, "mean_coordination": 4.794, "mean_bond_length_angstrom": 1.915, "formation_energy_ev_per_atom": -3.226, "static_dielectric_constant": 7.339, "refractive_index": 1.648, "tauc_gap_ev": 6.504, "bulk_modulus_gpa": 69.35, "shear_modulus_gpa": 34.824, "electronic_dielectric_constant": 2.675, "hse06_gap_between_levels_at_gamma_ev": 6.048, "failures": [], "structure_from_the_learned_potential": {"cubic_cell_side_angstrom": 10.961, "positions_angstrom": {"O": [[7.224, 9.916, 9.098], [8.188, 7.87, 4.522], [6.561, 3.161, 6.482], [7.144, 10.152, 1.611], [3.997, 2.825, 6.896], [7.707, 5.279, 3.676], [0.725, 6.899, 8.365], [8.397, 5.764, 1.172], [1.248, 7.04, 5.641], [7.763, 1.61, 4.13], [7.325, 5.863, 6.161], [0.79, 4.343, 9.475], [5.164, 8.31, 10.71], [1.476, 4.352, 3.397], [8.964, 10.388, 5.311], [9.98, 1.592, 0.613], [10.568, 6.697, 10.88], [3.442, 10.626, 10.653], [10.051, 4.077, 4.248], [0.791, 10.527, 0.062], [0.989, 1.03, 2.199], [10.601, 8.639, 6.884], [8.135, 3.274, 1.884], [1.482, 10.153, 8.32], [10.665, 3.88, 1.602], [2.442, 5.617, 1.162], [9.763, 10.732, 8.431], [3.629, 5.69, 3.498], [2.376, 9.252, 1.714], [7.897, 1.476, 9.445], [5.783, 6.906, 4.269], [1.839, 2.23, 8.264], [4.803, 2.199, 4.465], [6.478, 9.958, 4.564], [3.415, 3.34, 2.212], [8.867, 7.725, 8.914], [5.964, 4.706, 1.658], [4.198, 6.251, 9.087], [9.332, 1.83, 6.36], [2.6, 9.289, 6.301], [6.313, 3.614, 9.641], [10.07, 5.818, 6.775], [3.273, 3.81, 9.956], [5.472, 1.301, 1.126], [10.489, 1.074, 4.306], [3.804, 6.898, 5.944], [4.889, 4.71, 5.568], [1.078, 10.051, 3.861], [7.497, 8.856, 6.788], [3.571, 10.946, 3.365], [4.071, 8.856, 8.397], [2.983, 8.32, 3.994], [8.995, 3.652, 10.429], [1.498, 2.136, 10.834], [9.727, 10.459, 2.369], [1.979, 1.333, 5.85], [3.706, 0.362, 7.64], [10.563, 6.226, 2.612], [1.929, 8.325, 10.324], [8.289, 4.127, 8.169], [9.104, 8.205, 1.484], [6.316, 7.382, 8.522], [9.051, 10.212, 10.783]], "Si": [[7.467, 4.79, 2.107], [2.611, 7.892, 5.502], [1.864, 3.138, 9.608], [2.878, 1.682, 7.152], [8.955, 1.074, 5.0], [7.823, 3.124, 9.378], [7.295, 6.522, 4.68], [0.013, 0.078, 3.149], [8.526, 10.934, 9.399], [10.868, 4.67, 3.049], [2.983, 9.872, 7.788], [2.594, 9.669, 3.23], [2.274, 9.673, 0.165], [0.567, 1.09, 0.591], [8.663, 9.738, 1.357], [4.514, 6.056, 4.746], [5.15, 3.082, 5.752], [9.436, 3.095, 0.95], [7.722, 9.278, 5.25], [9.719, 6.724, 1.3], [4.85, 7.715, 9.277], [2.768, 4.811, 2.468], [0.119, 7.089, 6.818], [7.567, 8.433, 8.313]], "Y": [[8.719, 4.011, 5.894], [0.08, 10.789, 6.614], [2.173, 6.089, 10.102], [9.916, 5.52, 9.047], [2.659, 1.947, 3.769], [5.558, 10.431, 10.868], [10.883, 8.828, 9.347], [4.872, 3.269, 0.496], [6.023, 0.609, 3.226], [5.976, 5.067, 7.797]]}}, "structure_relaxed_by_dft": {"cubic_cell_side_angstrom": 10.941, "positions_angstrom": {"O": [[7.213, 9.887, 9.08], [8.193, 7.865, 4.513], [6.555, 3.137, 6.482], [7.129, 10.138, 1.611], [3.977, 2.84, 6.869], [7.689, 5.275, 3.67], [0.719, 6.885, 8.348], [8.386, 5.746, 1.164], [1.257, 7.003, 5.632], [7.753, 1.628, 4.131], [7.305, 5.865, 6.156], [0.765, 4.323, 9.441], [5.166, 8.295, 10.71], [1.472, 4.34, 3.396], [8.958, 10.381, 5.307], [9.948, 1.581, 0.616], [10.565, 6.683, 10.86], [3.436, 10.62, 10.641], [10.018, 4.048, 4.236], [0.782, 10.499, 0.06], [0.988, 1.022, 2.194], [10.586, 8.622, 6.86], [8.101, 3.263, 1.888], [1.491, 10.154, 8.314], [10.641, 3.87, 1.6], [2.438, 5.607, 1.155], [9.754, 10.706, 8.412], [3.617, 5.68, 3.504], [2.359, 9.224, 1.71], [7.872, 1.469, 9.415], [5.777, 6.915, 4.256], [1.828, 2.203, 8.242], [4.794, 2.19, 4.451], [6.474, 9.955, 4.548], [3.408, 3.329, 2.212], [8.858, 7.707, 8.899], [5.937, 4.713, 1.649], [4.187, 6.243, 9.071], [9.332, 1.84, 6.367], [2.597, 9.26, 6.306], [6.283, 3.606, 9.616], [10.042, 5.799, 6.762], [3.257, 3.801, 9.914], [5.459, 1.313, 1.115], [10.476, 1.083, 4.305], [3.815, 6.878, 5.954], [4.912, 4.699, 5.543], [1.079, 10.031, 3.866], [7.48, 8.847, 6.772], [3.571, 10.918, 3.351], [4.087, 8.855, 8.394], [2.983, 8.295, 3.995], [8.965, 3.64, 10.414], [1.485, 2.129, 10.811], [9.705, 10.439, 2.375], [1.98, 1.312, 5.827], [3.722, 0.369, 7.614], [10.546, 6.216, 2.617], [1.939, 8.311, 10.289], [8.262, 4.132, 8.161], [9.084, 8.187, 1.48], [6.306, 7.363, 8.509], [9.038, 10.195, 10.762]], "Si": [[7.442, 4.786, 2.102], [2.616, 7.865, 5.504], [1.845, 3.124, 9.578], [2.876, 1.68, 7.13], [8.944, 1.09, 5.005], [7.797, 3.117, 9.358], [7.288, 6.524, 4.672], [0.01, 0.077, 3.154], [8.512, 10.911, 9.374], [10.845, 4.656, 3.05], [2.993, 9.862, 7.783], [2.591, 9.642, 3.226], [2.269, 9.655, 0.162], [0.557, 1.082, 0.589], [8.649, 9.719, 1.355], [4.518, 6.05, 4.737], [5.149, 3.073, 5.738], [9.407, 3.084, 0.956], [7.717, 9.274, 5.237], [9.707, 6.71, 1.297], [4.849, 7.703, 9.277], [2.761, 4.806, 2.465], [0.117, 7.068, 6.8], [7.555, 8.41, 8.292]], "Y": [[8.705, 4.012, 5.896], [0.098, 10.771, 6.591], [2.157, 6.07, 10.071], [9.88, 5.516, 9.041], [2.652, 1.935, 3.752], [5.555, 10.422, 10.856], [10.867, 8.812, 9.326], [4.848, 3.27, 0.483], [6.022, 0.625, 3.215], [5.941, 5.069, 7.792]]}}, "run_times": ["melt and quench on the learned potential PET-MAD-S 1.6 (with VASP's single points, to correct its pressure), 6 runs (97 to 102 atoms): 4,743 to 5,230 s each on 4 vCPUs (Intel Xeon).", "r²SCAN+rVV10 relaxation in VASP, 6 runs (97 to 102 atoms): 243 to 2,126 s each on 16 vCPUs (AMD EPYC, Intel Xeon).", "r²SCAN response to a field in VASP, 4 runs (97 atoms): 1,124 to 2,224 s each on 16 vCPUs (AMD EPYC).", "r²SCAN+rVV10 force constants in VASP, 4 runs (97 atoms): 371 to 760 s each on 16 vCPUs (AMD EPYC, Intel Xeon).", "r²SCAN+rVV10 elastic constants in VASP, 5 runs (97 to 102 atoms): 718 to 1,351 s each on 16 vCPUs (AMD EPYC).", "HSE06 levels in VASP, 4 runs (97 atoms): 129 to 435 s each on 16 vCPUs (AMD EPYC, Intel Xeon).", "r²SCAN optical spectrum in VASP, 4 runs (97 atoms): 457 to 766 s each on 16 vCPUs (AMD EPYC, Intel Xeon).", "r²SCAN response to a field in VASP (again, by damped steps, as the Born charges had missed their sum rule) (97 atoms): 3,181 s on 16 vCPUs (AMD EPYC).", "r²SCAN+rVV10 elastic constants in VASP, with no result: 1,025 s on 16 vCPUs (Intel Xeon)."]}